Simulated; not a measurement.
{"formula": "BaP10", "space_group": "Cmc2_1", "property": "large polarons", "method": {"name": "r²SCAN, by Fröhlich's model and Feynman's solution of it, from the band masses, the Born charges and the vibrations at Γ", "program": "dft", "known_error": "In our tests on six simple semiconductors and halides, the electrons' coupling lay within 20% of the value that follows from measurements in five (listed by Devreese, arXiv:cond-mat/0004497) and was half of it in CuCl (whose measured phonon we took from memory), and holes, edges of d or f bands and compounds of Pb, Bi or Po weren't tested."}, "notes": ["Masses are in electron masses, at the polar phonons' energy from each band edge, and α is the Fröhlich coupling. The model leaves out short-range forces, which can trap a carrier whatever its α.", "Here k is in the reciprocal vectors of the cell that is given.", "The remaining notes are on the crystal's structure and ground state.", "The gap in r²SCAN is typically 20 to 30% too narrow, by our tests."], "caution": "Some of these results are doubtful; see the notes after them.", "structure": {"cell": {"a": 6.485, "b": 12.864, "c": 12.119}, "sites": [["Ba", "4a", 0, 0.1868, 0], ["P", "4a", 0, 0.0682, 0.4482], ["P", "4a", 0, 0.0907, 0.726], ["P", "4a", 0, 0.1879, 0.5779], ["P", "4a", 0, 0.3901, 0.4005], ["P", "4a", 0, 0.4087, 0.2234], ["P", "4a", 0, 0.4471, 0.9404], ["P", "8b", 0.2453, 0.3746, 0.8409], ["P", "8b", 0.2496, 0.0228, 0.1906]], "relaxed_in": "r²SCAN", "starting_structure": "a calculated one from the Materials Project"}, "values": {"electron_frohlich_coupling": null, "electron_polaron_binding_meV": null, "electron_polaron_mass_m_e": null, "hole_frohlich_coupling": 1.36, "hole_polaron_binding_meV": 17, "hole_polaron_mass_m_e": null, "mean_longitudinal_polar_phonon_meV": 12}, "ground_state": {"method": "r²SCAN", "program": "dft", "energy_above_hull_meV_per_atom": 0, "magnetic_order": "none"}, "notes_on_the_results": {"notes": ["ε∞ is 8.72 and ε₀ is 12.6, and 1/ε∞ − 1/ε₀, as a mean over directions, is 0.0357. The longitudinal polar modes that screen most lie between 8 and 22 meV.", "Electrons, at a point near k = (0.33, 0.67, 0): the conductivity mass is 1.0, and α uses ⟨√m⟩² = 1.1. Summed over the polar modes, α is 1.27, and with a mean phonon of 12 meV the length √(ħ/2mω) is 17.2 Å. The polaron is bound by 15.9 meV, and its mass is 1.3. With the band's anisotropy, the coupling adds to the polaron's mass, to first order, as α = 1.40 would in a round band. By direction and band, the masses run from about 0.71 to 2.9 or more, so one mass stands for them only roughly. None of these numbers for the electrons counts as a value, since in r²SCAN another valley at a point near k = (0, 1, 0.37), or a flat stretch of the band, lies within 0.05 eV of their edge, and the model leaves that out.", "Holes, at Γ: the conductivity mass is 0.89, and α uses ⟨√m⟩² = 1.2. Summed over the polar modes, α is 1.36, and with a mean phonon of 12 meV the length √(ħ/2mω) is 16.1 Å. The polaron is bound by 16.7 meV, and its mass is 1.2. With the band's anisotropy, the coupling adds to the polaron's mass, to first order, as α = 1.79 would in a round band. By direction and band, the masses run from about 0.58 to 7.6 or more, so one mass stands for them only roughly. The conductivity mass and the polaron's mass are unsure, since they depend on how the band is interpolated and averaged between the calculated directions. So the polaron's mass counts as no value. Another valley at the zone-boundary point k = (0.5, 0.5, 0), 0.05 eV further from the gap, is left out.", "Each band within 0.12 eV of an edge is calculated out to 0.4 Å⁻¹ from it, and interpolated smoothly between the calculated directions. The conductivity mass is from the carriers' mean squared speed in those bands, by Boltzmann's weights. Their kT is set to two fifths of the phonons' energy, so that a parabolic band's current would be carried at that energy.", "For the coupling and the range of masses, a band is taken as a parabola in each direction, which understates α and the polaron's mass where it flattens further out. Where it doesn't reach the phonons' energy, the parabola is fitted where it comes nearest to that, and is rough. In the coupling, a split-off band counts by its Boltzmann factor at 300 K, or is left out if it's over 0.04 eV away and flat in some direction. A polaron's mass is the conductivity mass times the factor that Feynman's whole solution gives for the ellipsoid that best fits its band.", "With so narrow a calculated gap, ε∞ and a light band's mass can be far off, and the polarons' values with them."]}, "run_times": {"this_property": ["r²SCAN DFPT Γ-point phonons, permittivity and Born charges with their ground state (22 atoms, 48 k-points, further k-points of its own for the field's response): 2.4 min on 16 vCPUs (AMD EPYC).", "r²SCAN single point with band energies, 4 runs (22 atoms, 24 k-points): from 10 s (bands at 17 k-points) to 38 s (bands at 197 k-points) on 16 vCPUs (AMD EPYC), summing to 77 s.", "r²SCAN single point with band energies, 4 runs (22 atoms, 24 k-points): from 15 s (bands at 1 k-point) to 29 s (bands at 14 k-points) on 4 vCPUs (AMD EPYC), summing to 81 s.", "Together these used 64 vCPU-minutes."]}}